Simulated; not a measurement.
{"formula": "Cs3RbK2Cl6", "space_group": "C2/m", "property": "effective masses", "method": {"name": "r²SCAN+rVV10 without spin–orbit coupling or phonons, as the bare bands' conductivity masses, averaged over each edge's carriers at 300 K", "program": "The DFT code and BoltzTraP2 26.3.1", "known_error": "We have no test on bands as narrow as its holes', whose masses depend strongly on the functional, and whose real carriers often hop as small polarons, while in our tests the electrons' masses of 12 semiconductors were 8% off HSE06's."}, "notes": ["A carrier's mass is the harmonic mean over directions.", "The distance to the next band is the least at one k-point, among the states within 0.1 eV of the edge.", "The remaining notes are on the crystal's structure and ground state.", "The gap of a halide in r²SCAN+rVV10 is typically 25 to 35% too narrow, by our tests."], "caution": "Some of these results are doubtful; see the notes after them.", "structure": {"cell": {"a": 8.061, "b": 13.954, "c": 8.209, "beta": 109.11}, "sites": [["Cs", "2a", 0, 0, 0], ["Cs", "4g", 0, 0.3362, 0], ["Rb", "2d", 0, 0.5, 0.5], ["K", "4h", 0, 0.1673, 0.5], ["Cl", "4i", 0.232, 0, 0.7224], ["Cl", "8j", 0.2463, 0.329, 0.7259]], "relaxed_in": "r²SCAN+rVV10", "starting_structure": "a calculated one from the Alexandria database"}, "values": {"electron_mass_mₑ": 0.44, "electron_masses_by_direction_mₑ": {"at 2° from the normal to the ab plane": 0.46, "across that direction": 0.43}, "electron_density_of_states_mass_mₑ": 0.43, "effective_density_of_conduction_states_at_300_K_per_cm3": 7.1e+18, "conduction_bottom_at": "Γ", "distance_to_the_next_conduction_band_eV": 1.28, "hole_mass_mₑ": 6.1, "hole_masses_by_direction_mₑ": {"at 18° from c": 5.5, "at 18° from the normal to the bc plane": 6.1, "along b": 6.8}, "hole_density_of_states_mass_mₑ": 9.8, "effective_density_of_valence_states_at_300_K_per_cm3": 7.7e+20, "valence_top_at": "Γ", "distance_to_the_next_valence_band_eV": 0.0}, "ground_state": {"method": "r²SCAN+rVV10", "program": "dft", "energy_above_hull_meV_per_atom": 30, "magnetic_order": "none"}, "notes_on_the_results": {"notes": ["A check of the slopes at some points suggests that the interpolation makes the holes about 14% too heavy."]}, "run_times": {"this_property": ["r²SCAN+rVV10 single point with band energies, 5 runs (12 atoms, 3×3×3 k-mesh): from 5 s (bands at 39 k-points) to 27 s (bands at 320 k-points) on 16 vCPUs, summing to 71 s.", "r²SCAN+rVV10 single point with band energies (12 atoms, 3×3×3 k-mesh, bands at 9 k-points): 26 s on 4 vCPUs (Intel Xeon).", "BoltzTraP2, band interpolation and Boltzmann transport (12 atoms, 16 bands, 534 irreducible k-points): 26 s on 4 vCPUs (Intel Xeon).", "Together these used 22 vCPU-minutes."]}}